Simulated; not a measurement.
{"step": "CoCp2* → Co(cyclo[CCHCHCHCH])(Cp)* + H*", "abbreviations": {"Cp": "cyclopentadienyl, C5H5"}, "face": "CoSi(100)", "about": "Part of a network of reactions for the thermal atomic layer deposition of CoSi on itself. The slab was cut from the crystal at rev-vdW-DF2's lattice (a = 4.419 Å), and is 7.5 Å thick, with its lowest 50% of atoms held and Co and Si outermost. In rev-vdW-DF2 it had the lowest surface energy, by only 1 to 3%, of 29 endings of 6 low-index faces that aren't polar, each in its smallest cell, at chemical potentials midway between those of the film's equilibria with its two neighbouring solids. In rev-vdW-DF2's tests of this slab with Cl, CO and an adatom, a finer k-mesh than the energies' moved an energy of adsorption by up to 0.008 eV (0.5%), a wider cell (where the site was the same) by 0.005 eV (0.3%), and more held layers by 0.01 eV (0.7%), where the percentages are of those energies' mean size. The clean slab has no moment in rev-vdW-DF2, but r²SCAN+rVV10 has a magnetic state that is 20 meV an atom lower, which isn't used.", "method": "Plane-wave PAW DFT in our DFT code. rev-vdW-DF2 made the structures and vibrations, from starts that learned potentials proposed, and r²SCAN+rVV10, optB88-vdW and RPBE are single points on those structures. optB88-vdW is close kin to rev-vdW-DF2, so their agreement shows little, and RPBE has no dispersion, so it binds large fragments too weakly. A star marks what is adsorbed. Each fragment is alone in its cell on a clean face, where a film that grows is crowded and rough. Energies are electronic, with no zero-point energy unless they say so. The slab is Co64Si64, with its lowest 64 atoms held, in a cell of 1.56 nm² by 27.5 Å, with a dipole correction. Its k-mesh is 2×2 shifted for structures and 2×2 shifted for energies, which are extrapolated from a Gaussian smearing of 0.2 eV. Each energy had a search for lower electronic states. rev-vdW-DF2's also tested for a magnet, and the other methods have spin only where it found one. Wavenumbers are with the slab held still, so by the reduced mass the stretch of a bond to one of its atoms is too low, by up to about half where that atom is much the lighter. Reactants and products are each at their lowest found, and apart, from runs that aren't among those timed here. For a metal complex that any cycle doses, a whole silane, H2, O2, O3 and N2O, that is only among the forms in which it lands from the gas. Free molecules and solids were relaxed in rev-vdW-DF2 too, in cells and meshes of their own, and each method has one cutoff for them and the slab. Atoms count as bonded within 1.22 times the sum of their covalent radii plus 0.1 Å, and hollows of different stacking aren't told apart.", "search": "The learned potential PET-MAD began 18 scans and 40 guesses with the bonds half made, and refined the lowest, which it also tried at 24 other places. Another learned potential climbed from 32 copies of the lowest tops. DFT tried 3 of the lowest paths, and a lower one may exist. Moves between sites and conformers are taken to be faster than the step. One calculator jumped between all these structures, which is the likely cause of any warning on its trajectory's energy.", "known_errors": ["Against 15 barriers of small molecules on Ru, Rh, Ir and NiAl, derived from measurements (three are those of functionals that match molecular beams, one of them RPBE), the mean absolute error was 0.41 eV (46% of the mean size) in rev-vdW-DF2, 0.50 (55%) in r²SCAN+rVV10, 0.35 (39%) in optB88-vdW and 0.16 (18%) in RPBE. On average rev-vdW-DF2 put the 7 from the gas 0.56 eV (77%) too low, the 5 splittings on the surface 0.29 eV (31%) too low and the 3 recombinations 0.28 eV (22%) too high. In rev-vdW-DF2, 29 differences between them of over 0.2 eV (0.87 on average) were 58% off, and 86% had the right sign. So rev-vdW-DF2 missed our pass mark (0.2 eV and 25%, with differences under 50% off and 85% right in sign). RPBE met it. Trends between faces are barely tested. No measured case had a halogen, a precursor or a large ligand, or was on Mo or a silicide.", "In all 26 whole reactions that were checked against tabulated enthalpies (of metal halides, carbonyls and RuO₄), all four methods put the way from the gaseous precursor to the film too far uphill, by a mean 1.6 to 1.9 eV a molecule (47% to 57% of the mean size). Their spread doesn't show this error, and how it's shared among the steps is unknown.", "A random 162 steps were searched again on PET-MAD alone, about three times as hard and from another seed. In rev-vdW-DF2 its top was over 0.1 eV lower (about 14% of a typical barrier) in 24, and that much higher in 11. Only 10 of the lower ones were converged saddles that lead to the products, and those were at most 0.5 eV lower.", "As a test of the program alone, VASP made r²SCAN+rVV10 single points on the same structures for 1099 steps of smaller fragments without spin. Its barriers differed from our DFT code's by a mean 0.004 eV (0.6% of their mean size), and by at most 0.03."], "outcome": "The top is a saddle that was converged on DFT's forces, with a negative curvature along its mode. DFT relaxations from its two sides gave the structures before and after it. Those could stop at 0.05 eV/Å, so either may be a shelf and no true minimum.", "top_above_the_reactants_eV": {"rev-vdW-DF2": 0.2, "r²SCAN+rVV10": 0.09, "optB88-vdW": 0.24, "RPBE": 0.39, "range": "0.30 eV, 130% of their mean size (0.15 eV without RPBE)"}, "top_above_the_free_molecule_eV": {"rev-vdW-DF2": -1.21, "r²SCAN+rVV10": -1.25, "optB88-vdW": -1.16, "RPBE": 0.11, "range": "1.36 eV, 146% of their mean size (0.09 eV without RPBE)", "signs": "differ, but only by RPBE's"}, "reaction_energy_eV": {"rev-vdW-DF2": -1.28, "r²SCAN+rVV10": -1.45, "optB88-vdW": -1.04, "RPBE": -0.05, "range": "1.40 eV, 147% of their mean size (0.41 eV without RPBE)", "signs": "agree"}, "rates": {"about": "By transition-state theory, at kT/h over the highest in free energy of the top and the two sides, with no tunnelling, diffusion or count of equivalent paths. Where two fragments meet, a constant is per site, and is to be multiplied by both coverages. The adsorbate's atoms vibrate harmonically on a rigid slab, with imaginary modes and those under 50 cm⁻¹ raised to that, which understates the entropy of what is loosely bound.", "°C": [200, 300, 400], "forward": {"rev-vdW-DF2_zero_point_change_to_the_top_eV": -0.11, "rev-vdW-DF2_prefactor_over_the_top_at_300_°C_per_s": "2.2e+12", "log10_rate_constant_per_s": {"rev-vdW-DF2": [11.4, 11.6, 11.7], "r²SCAN+rVV10": [12.6, 12.6, 12.6], "optB88-vdW": [11.0, 11.2, 11.4], "RPBE": [9.4, 9.9, 10.3], "range": [3.2, 2.7, 2.3], "range_without_RPBE": [1.6, 1.4, 1.2]}}, "backward": {"rev-vdW-DF2_zero_point_change_to_the_top_eV": 0.04, "rev-vdW-DF2_prefactor_over_the_top_at_300_°C_per_s": "2.7e+14", "log10_rate_constant_per_s": {"rev-vdW-DF2": [-1.8, 1.1, 3.1], "r²SCAN+rVV10": [-2.4, 0.6, 2.7], "optB88-vdW": [0.3, 2.8, 4.6], "RPBE": [9.2, 10.2, 10.9], "range": [11.6, 9.6, 8.2], "range_without_RPBE": [2.7, 2.2, 1.9]}}, "from_the_gas": {"about": "Of an ideal gas that is trapped at every collision, and then either leaves or takes this step, on 15 sites a nm².", "collisions_per_site_and_s_at_10_Pa": [5900.0, 5300.0, 4900.0], "log10_chance_per_collision": {"rev-vdW-DF2": [0.0, 0.0, 0.0], "r²SCAN+rVV10": [0.0, 0.0, 0.0], "optB88-vdW": [0.0, 0.0, 0.0], "RPBE": [-6.8, -6.5, -6.3], "range": [6.8, 6.5, 6.3], "range_without_RPBE": [0.0, 0.0, 0.0]}}}, "in_rev-vdW-DF2": {"apart": {"CoCp2*": "C to 1 Co (×2)", "Co(cyclo[CCHCHCHCH])(Cp)*": "Co to 2 Co and 2 Si; C to 1 Co (×4); C to 1 Si", "H*": "H to 1 Co and 1 Si"}, "along_the_path": {"before": {"eV_against_the_top_on_the_structures_mesh": -0.14, "parting_C18–H19_Å": 1.17, "bonded": "C to 1 Co; H to 1 Co"}, "top": {"eV_against_the_top_on_the_structures_mesh": 0.0, "parting_C18–H19_Å": 1.55, "bonded": "C to 1 Co; H to 1 Co"}, "after": {"eV_against_the_top_on_the_structures_mesh": -0.21, "parting_C18–H19_Å": 2.28, "bonded": "C to 1 Co; H to 1 Co and 1 Si"}}, "at_the_top": {"bonds_to_the_slab_Å": {"C18–Co(s)": [1.92], "H19–Co(s)": [1.49]}, "own_bonds_Å": {"Co1–C2": 2.05, "Co1–C4": 2.04, "C2–C4": 1.43, "Co1–C6": 2.06, "C4–C6": 1.44, "Co1–C8": 2.06, "C6–C8": 1.43, "Co1–C10": 2.04, "C2–C10": 1.43, "C8–C10": 1.44, "Co1–C12": 2.02, "Co1–C14": 2.02, "C12–C14": 1.43, "Co1–C16": 2.04, "C14–C16": 1.43, "Co1–C18": 2.16, "C16–C18": 1.45, "Co1–C20": 2.04, "C12–C20": 1.43, "C18–C20": 1.45}, "bader_charge_e": 0.26, "bader_charges_e": {"Co1": 0.7, "C2": -0.1, "C4": -0.1, "C6": -0.1, "C8": -0.1, "C10": -0.1, "C12": -0.1, "C14": -0.1, "C16": -0.11, "C18": -0.16, "C20": -0.1}, "work_function_eV": {"clean": 4.79, "with_it": 3.27}, "d_band_centre_of_the_bonded_atoms_when_clean_eV": -1.05, "largest_move_of_a_slab_atom_Å": 0.18, "wavenumbers_cm-1": "668i 26 33 45 56 79 159 162 222 227 308 347 378 386 417 432 481 557 565 568 573 802 812 814 821 828 829 835 850 861 883 896 901 919 993 998 998 1015 1041 1043 1049 1103 1110 1160 1245 1268 1327 1338 1340 1371 1384 1402 1409 1982 3102 3108 3111 3113 3127 3135 3140 3143 3153", "structure_Å": "Co1 0.00 0.00 3.83; C2 -0.79 -0.69 5.59; H3 -0.51 -0.33 6.58; C4 -0.16 -1.75 4.87; H5 0.68 -2.35 5.21; C6 -0.82 -1.88 3.60; H7 -0.55 -2.57 2.80; C8 -1.84 -0.88 3.53; H9 -2.48 -0.69 2.67; C10 -1.81 -0.14 4.75; H11 -2.45 0.71 4.99; C12 1.83 0.84 4.01; H13 2.52 0.65 4.83; C14 0.81 1.84 3.97; H15 0.58 2.56 4.76; C16 0.12 1.71 2.73; H17 -0.73 2.31 2.41; C18 0.74 0.68 1.92; H19 -0.15 -0.44 1.34; C20 1.75 0.11 2.79; H21 2.37 -0.75 2.52; Co(s) 0.36 0.22 0.10"}}, "notes": ["CoCp2* is taken as it lands from the gas, with no full bond from its Co to the slab. A form with one may be much lower, and may be the one in which it lands on another face.", "Whatever has over nine atoms other than H is in a wider cell than the rest. Each energy is taken against its own cell's clean slab."], "doubts": ["Some of these results are doubtful; see the notes after them."], "notes_on_the_results": {"doubts": ["CoCp2* has a moment, but r²SCAN+rVV10 would make the whole slab a magnet. So that method ran without spin, and its energy includes rev-vdW-DF2's change with spin, of -0.00 eV.", "Co(cyclo[CCHCHCHCH])(Cp)* has a ring that lies on the slab, and holds its Co by only one carbon, so it's well on the way to splitting."]}, "run_times": ["a search for a fragment's poses with the learned potential PET-MAD (149 atoms): 1,443 s on 16 vCPUs (AMD EPYC).", "a search for a step's saddles with the learned potential PET-MAD (149 atoms): 1,020 s on 16 vCPUs (AMD EPYC).", "rev-vdW-DF2 search for a saddle and its ends in our DFT code, with the learned potential PET-MAD choosing the steps (149 atoms): 3,449 s on 16 vCPUs (AMD EPYC).", "rev-vdW-DF2 relaxation of a slab in our DFT code (128 atoms): 64 s on 16 vCPUs (AMD EPYC).", "rev-vdW-DF2 single point on a slab in our DFT code, with a search for lower electronic states, 3 runs (128 to 149 atoms): 39 to 3,602 s each on 16 vCPUs (AMD EPYC).", "r²SCAN+rVV10 single point on a slab in our DFT code, with a search for lower electronic states, 2 runs (128 to 149 atoms): 226 to 450 s each on 16 vCPUs (AMD EPYC).", "optB88-vdW single point on a slab in our DFT code, with a search for lower electronic states, 2 runs (128 to 149 atoms): 64 to 86 s each on 16 vCPUs (AMD EPYC).", "RPBE single point on a slab in our DFT code, with a search for lower electronic states, 2 runs (128 to 149 atoms): 42 to 71 s each on 16 vCPUs (AMD EPYC).", "searches for saddles and their ends with a learned potential, and not DFT (149 atoms): 27 s on one shared H100.", "rev-vdW-DF2 force constants of an adsorbate by finite differences in our DFT code, 4 runs (149 atoms): 1,478 to 2,156 s each on 16 vCPUs (AMD EPYC, Intel Xeon)."]}